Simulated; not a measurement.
{"formula": "NaPaBr6", "space_group": "C2/m", "property": "refractive index and optical absorption", "method": {"name": "r²SCAN+rVV10 by independent particles, moved to HSE06's gap, without excitons, local fields, phonons or spin–orbit coupling", "program": "dft", "known_error": "In our tests on 54 crystals with direct gaps over 1.2 eV, it missed the refractive index measured below the gap by 3% on average, while Abbe numbers were about a quarter too high, and absorption near the edge was often only half the measured."}, "notes": ["Local fields would lower the index and the absorption most for light polarised perpendicular to its layers. In our tests on four layered semiconductors, that index less the one within the layers was 0.2 to 0.6 too high, so a large birefringence may be half the real one, and a small one many times too small or of the wrong sign. If p, d or f levels of Pa form a band edge, spin–orbit coupling mixes them, which can brighten a weak or forbidden transition, though not one that parity forbids, and can shrink the spread between polarisations. r²SCAN+rVV10 misplaces the f levels of Pa, so the transitions from or to them are unreliable.", "The onsets share the error of HSE06's gap. In our three tests on gaps that end in an empty f level, HSE06 without spin–orbit coupling lay 0 to 1.1 eV above the measured optical gap.", "Coordinates of k are in the reciprocal axes of the conventional cell.", "The remaining notes are on the crystal's structure and ground state.", "Few compounds of Pa have been made, so a missing competing phase is likelier than usual.", "Where empty 5f levels set the gap, that in r²SCAN+rVV10 can be far narrower than a hybrid functional's, and we haven't tested it against measurement.", "With spin–orbit coupling a gap in r²SCAN+rVV10 is usually too narrow, so it needn't be nearer the real one than the gap without."], "caution": "Some of these results are doubtful; see the notes after them.", "structure": {"cell": {"a": 7.053, "b": 11.616, "c": 6.919, "beta": 107.86}, "sites": [["Na", "2a", 0, 0, 0], ["Pa", "2d", 0, 0.5, 0.5], ["Br", "4i", 0.2513, 0, 0.7282], ["Br", "8j", 0.2243, 0.3347, 0.7426]], "relaxed_in": "r²SCAN+rVV10", "starting_structure": "a calculated one from the Alexandria database"}, "values": {"refractive_index_at_long_wavelengths": 1.91, "electronic_permittivity": 3.63, "refractive_index_at_589_nm": 1.98, "refractive_index_at_589_nm_by_polarisation": {"at 53° from c": 1.97, "along b": 1.97, "at 35° from a": 1.99}, "birefringence_at_long_wavelengths": 0.012, "birefringence_at_589_nm": 0.018, "abbe_number": 15, "onset_of_direct_absorption_at_1_per_μm_eV": 3.68, "onset_above_band_gap_eV": 0.25, "onset_of_direct_absorption_at_10_per_μm_eV": 3.75, "direct_absorption_at_589_nm_per_μm": 0, "efficiency_of_an_ideal_solar_cell_0.5_μm_thick_by_direct_absorption_percent": 0.9}, "ground_state": {"method": "r²SCAN+rVV10", "program": "dft", "energy_above_hull_meV_per_atom": 0, "magnetic_order": "none"}, "notes_on_the_results": {"notes": ["Every transition is moved up by 1.19 eV, which makes the least direct gap 3.45 eV, as in HSE06. That is also its band gap, to within 0.02 eV.", "The transition across r²SCAN+rVV10's least direct gap, at a point near k = (0.37, 1, −0.39), is forbidden or nearly so: its Kane energy 2|p|²/m is under 0.01 eV. No transition at that point up to 3.0 eV higher has a mean Kane energy of 1 eV.", "Some polarisation reaches 1 per μm at 3.50 eV, and at 3.71 eV all of them do, a spread of 0.21 eV. The first polarisation lies at 27° from a and the last along b, 90° apart. In between, the strongest absorption falls back to 0.66 per μm, at 3.63 eV.", "Up to 10 eV, the mean ε₂, smoothed by 0.1 eV, has peaks of 3.3 at 4.2 eV and 7.4 at 6.9 eV.", "Spin–orbit coupling, which is left out, narrows the least direct gap by 0.22 eV, and may move the onsets by as much."]}, "run_times": {"this_property": ["HSE06 single point with band energies (8 atoms, 36 k-points, bands at 6 k-points): 52 s on 16 vCPUs (AMD EPYC).", "r²SCAN+rVV10 single point with independent-particle optics (8 atoms, 4×4×4 k-mesh, 91 bands, k·p interpolation between the k-points): 2.7 min on 4 vCPUs (Intel Xeon).", "r²SCAN+rVV10 single point with independent-particle optics (8 atoms, 4×4×4 k-mesh, 1 k-point for the optics, 29 empty bands): 23 s on 4 vCPUs (AMD EPYC).", "Together these used 26 vCPU-minutes."]}}